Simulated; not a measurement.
{"material": "amorphous SiO₂/largely crystalline HfO₂ with an oxide layer of 75% Ce and 25% V", "family": "dipole layers between amorphous silica and largely crystalline hafnia", "design": {"dopant": "V", "codopant": "Ce", "share": 75}, "added_cations_1e14_per_cm2": {"Ce": 5.44, "V": 1.81}, "method": "Learned potentials made this structure. NEP89 quenched the two films, and PET-MAD relaxed them, and then, with every mass set to 25 u, melted the middle of the stack at 5000 K, held it at 3200 K for 4.5 ps, cooled it to 1400 K in 9 ps and then to 100 K, and relaxed it. r²SCAN at 500 eV (PAW, Γ point, dipole correction) then relaxed it for up to 12 steps, towards 0.12 eV/Å. Atoms tagged 0 stayed where the potentials put them, and those tagged 2 moved as one body. The undoped stacks' and crystalline oxides' values were calculated beforehand in the DFT code, with the same PAW files. A threshold shift is the vacuum step of a blank, which is the same stack with a layer of HfO₂, less this stack's.", "check_against_measurements": "This method missed its check: for six elements, differences between mean shifts were 0.32 V off, where 0.25 was allowed and predicting no change gives 0.44. That supports a large change's direction, and not its size. The other quantities are unchecked. No measured shift was compared for Ce. No measured shift was compared for V.", "limits": "There is no silicon channel, gate metal or fixed charge, and the layer was put at the interface by hand. The potentials have no explicit long-range electrostatics. PET-MAD's energies favour large dipoles more than r²SCAN's do, so it probably exaggerates differences between layers. The slab's free faces can set its gap. The melt's height is fixed by an assumed volume for each oxide, which the added thickness mostly repeats.", "note": "This is one small glass. Its step scatters from glass to glass by 0.6 to 1.2 V, depending on the layer, so only the mean of many is a prediction. A state's shares are as the DFT code divides it among the atoms, and another division would give other shares.", "zero_of_the_shifts": "The blank only adds HfO₂ to HfO₂, which should shift nothing, yet its vacuum step lies 0.26 ± 0.05 V from that of the stack with no layer, for an unknown cause. So the zero of these shifts is unsure by about that much, and those from the blank were mostly more negative than the measured ones.", "threshold_shift_of_all_cells_V": {"mean": -0.461, "standard_error": 0.061, "cells": 122, "mean_from_the_stack_with_no_layer": -0.198}, "r2SCAN": {"vacuum_step_hafnia_less_silica_eV": -1.122, "slab_gap_eV": 1.261, "highest_filled_state_shares": {"O": 0.94, "Si": 0.0, "Hf": 0.04, "Ce": 0.02, "V": 0.0}, "lowest_empty_state_shares": {"O": 0.04, "Si": 0.0, "Hf": 0.0, "Ce": 0.96, "V": 0.0}, "threshold_shift_V": 0.171, "largest_force_left_eV_per_angstrom": 0.1, "dopants": {"Ce": {"effective_coordination_number": 5.16, "oxygen_bond_angstrom": 2.244, "share_of_its_oxygens_on_Si": 0.46, "share_of_its_oxygens_on_Hf": 0.46}, "V": {"effective_coordination_number": 4.48, "oxygen_bond_angstrom": 1.764, "share_of_its_oxygens_on_Si": 0.3, "share_of_its_oxygens_on_Hf": 0.5}}, "Si_O_Si_bridges": 40, "oxygens_on_one_Si": 16, "O_O_bonds": 0}, "structure_from_the_learned_potentials": {"cell_angstrom": [10.5, 10.5, 30.0], "elements": "O O O O Si O O Si O O O Si O O Si O O Si O O O O O O O O O O Si O Si O Si O O Si O Si O O O O Si O Si O O Si O O Si Si Si O O Si O O O O O Si Si O Si Si O Si Si Si O O O O O O O O O O Hf Hf Hf Hf Hf O Hf O O Hf Hf O O O O O O O O Hf O O O Hf Hf O Hf O O Hf Hf O Hf O O Hf O O O O O O Hf O O Hf Hf Hf O O Hf Hf Hf O Hf O O O O O O O O O Ce O V V O O O Ce O O O O O Ce O O O Ce O O O Ce O O Ce", "tags": "0100001010110000100011001011011001110111011010101010100011111110001101102121212122212111221212222211221212211112222121111221121121112222111112211111111111111111111111111", "positions_angstrom": [[1.927, 1.31, 7.824], [6.678, 8.745, 12.058], [3.949, 4.829, 6.053], [0.362, 1.265, 5.703], [1.901, 1.433, 6.191], [4.692, 8.739, 5.569], [6.764, 3.309, 12.678], [2.369, 4.428, 6.183], [2.424, 6.292, 15.457], [0.579, 6.617, 7.626], [10.496, 6.623, 13.345], [6.263, 3.81, 14.18], [9.398, 4.539, 7.404], [5.057, 4.369, 8.253], [8.849, 8.543, 6.248], [2.846, 0.21, 5.676], [0.223, 9.191, 12.065], [0.757, 1.27, 8.94], [10.086, 7.746, 5.527], [2.122, 8.178, 6.048], [9.57, 0.008, 17.47], [7.768, 5.963, 12.592], [7.41, 8.107, 5.616], [7.438, 3.297, 8.629], [5.501, 2.743, 10.36], [5.612, 6.641, 6.862], [4.667, 7.882, 9.68], [2.258, 8.264, 10.559], [5.364, 5.053, 6.822], [1.164, 1.366, 18.321], [4.596, 1.504, 14.265], [6.166, 9.104, 7.687], [8.04, 3.655, 7.152], [9.094, 4.3, 11.203], [0.348, 5.194, 9.715], [8.854, 8.216, 9.422], [9.86, 1.13, 8.136], [10.346, 1.376, 17.268], [5.786, 2.409, 14.871], [0.489, 2.599, 9.918], [2.357, 2.89, 5.629], [8.018, 9.482, 9.996], [7.998, 5.562, 11.044], [6.804, 4.389, 6.341], [0.179, 3.973, 10.754], [1.598, 4.3, 7.638], [5.194, 5.016, 14.02], [5.981, 8.136, 6.379], [6.91, 0.883, 11.674], [1.528, 5.65, 5.428], [5.944, 2.188, 11.822], [9.491, 1.085, 6.548], [6.12, 3.874, 9.398], [8.904, 10.156, 6.097], [3.611, 9.394, 7.875], [0.962, 7.053, 6.109], [2.039, 7.982, 13.458], [10.419, 8.403, 9.652], [8.448, 6.809, 10.11], [1.141, 0.15, 10.038], [6.623, 5.086, 10.334], [6.764, 9.92, 10.958], [3.723, 7.784, 10.999], [8.875, 8.168, 7.822], [4.966, 9.235, 8.766], [0.256, 5.11, 8.142], [7.584, 4.21, 15.053], [0.421, 8.184, 13.4], [3.306, 9.262, 6.275], [0.932, 9.148, 10.591], [5.501, 10.239, 9.911], [8.444, 2.309, 6.328], [2.58, 6.573, 24.51], [2.747, 0.022, 20.861], [2.575, 1.324, 24.513], [0.553, 9.4, 19.463], [6.077, 9.013, 24.569], [4.11, 1.861, 18.331], [4.324, 1.363, 22.559], [3.189, 3.958, 16.845], [9.578, 5.202, 23.039], [4.328, 2.616, 24.143], [0.829, 7.865, 24.14], [4.338, 6.194, 20.434], [7.826, 7.866, 24.14], [6.036, 3.79, 17.205], [0.931, 3.99, 20.497], [9.516, 0.096, 20.958], [7.827, 1.366, 22.558], [0.828, 2.615, 24.141], [0.89, 0.804, 20.354], [2.578, 9.014, 24.572], [8.067, 3.999, 19.317], [0.829, 4.087, 22.752], [0.824, 1.364, 22.557], [2.578, 3.765, 24.57], [9.576, 6.57, 24.511], [7.825, 6.615, 22.556], [2.373, 0.085, 13.178], [8.761, 9.724, 19.1], [6.076, 6.572, 24.51], [9.578, 3.761, 24.564], [9.008, 7.682, 19.782], [2.58, 10.452, 23.044], [7.97, 2.292, 20.501], [6.077, 1.323, 24.513], [6.077, 5.202, 23.04], [7.731, 0.954, 19.224], [10.104, 2.503, 20.397], [7.96, 5.933, 20.142], [2.71, 0.788, 16.875], [7.827, 9.339, 22.753], [6.078, 10.452, 23.043], [9.578, 9.01, 24.564], [6.078, 3.764, 24.567], [8.076, 4.196, 17.207], [4.325, 6.613, 22.554], [4.238, 7.943, 14.674], [5.411, 0.102, 20.648], [2.476, 5.304, 20.987], [3.504, 9.691, 17.968], [4.327, 4.086, 22.753], [4.327, 7.864, 24.141], [9.708, 5.28, 20.971], [4.296, 4.544, 19.199], [7.828, 2.616, 24.141], [6.55, 7.503, 17.177], [3.058, 7.937, 16.53], [4.328, 9.337, 22.754], [1.546, 7.235, 17.707], [4.351, 1.848, 20.52], [4.201, 9.257, 19.797], [9.579, 10.452, 23.041], [0.831, 9.338, 22.754], [2.578, 5.201, 23.04], [7.827, 4.088, 22.752], [7.575, 6.055, 18.066], [9.481, 2.724, 17.234], [5.477, 7.734, 19.849], [2.565, 9.691, 15.619], [4.166, 8.86, 12.183], [9.578, 1.32, 24.513], [0.826, 6.613, 22.556], [4.564, 1.92, 12.67], [0.311, 0.725, 13.837], [4.636, 7.159, 17.368], [4.465, 3.567, 17.83], [3.46, 9.377, 13.723], [1.05, 4.227, 12.072], [9.558, 5.242, 16.185], [2.93, 7.761, 20.276], [1.124, 5.107, 16.753], [0.822, 1.297, 15.951], [3.375, 1.759, 15.277], [3.805, 6.385, 11.791], [2.33, 2.541, 20.526], [10.311, 9.214, 14.478], [9.53, 4.579, 13.831], [7.21, 9.06, 18.04], [1.062, 4.313, 14.637], [6.018, 2.754, 20.764], [6.011, 7.2, 13.465], [9.696, 2.361, 13.583], [6.982, 7.448, 15.254], [6.167, 5.464, 20.97], [2.42, 5.596, 13.425], [0.71, 5.01, 18.844], [4.853, 10.396, 14.257], [0.793, 7.363, 19.849]]}, "structure_after_r2SCAN": {"cell_angstrom": [10.5, 10.5, 30.0], "elements": "O O O O Si O O Si O O O Si O O Si O O Si O O O O O O O O O O Si O Si O Si O O Si O Si O O O O Si O Si O O Si O O Si Si Si O O Si O O O O O Si Si O Si Si O Si Si Si O O O O O O O O O O Hf Hf Hf Hf Hf O Hf O O Hf Hf O O O O O O O O Hf O O O Hf Hf O Hf O O Hf Hf O Hf O O Hf O O O O O O Hf O O Hf Hf Hf O O Hf Hf Hf O Hf O O O O O O O O O Ce O V V O O O Ce O O O O O Ce O O O Ce O O O Ce O O Ce", "tags": "0100001010110000100011001011011001110111011010101010100011111110001101102121212122212111221212222211221212211112222121111221121121112222111112211111111111111111111111111", "positions_angstrom": [[1.927, 1.31, 7.824], [6.715, 8.743, 12.028], [3.949, 4.829, 6.053], [0.362, 1.265, 5.703], [1.901, 1.433, 6.191], [4.692, 8.739, 5.569], [6.758, 3.306, 12.653], [2.369, 4.428, 6.183], [2.479, 6.253, 15.404], [0.579, 6.617, 7.626], [10.535, 6.561, 13.264], [6.248, 3.799, 14.154], [9.398, 4.539, 7.404], [5.057, 4.369, 8.253], [8.849, 8.543, 6.248], [2.846, 0.21, 5.676], [0.25, 9.145, 12.042], [0.757, 1.27, 8.94], [10.086, 7.746, 5.527], [2.122, 8.178, 6.048], [9.568, -0.028, 17.406], [7.784, 5.945, 12.595], [7.41, 8.107, 5.616], [7.438, 3.297, 8.629], [5.492, 2.751, 10.344], [5.612, 6.641, 6.862], [4.695, 7.872, 9.671], [2.287, 8.266, 10.527], [5.364, 5.053, 6.822], [1.159, 1.333, 18.268], [4.589, 1.495, 14.228], [6.166, 9.104, 7.687], [8.04, 3.655, 7.152], [9.107, 4.295, 11.2], [0.355, 5.197, 9.714], [8.868, 8.221, 9.42], [9.86, 1.13, 8.136], [10.347, 1.342, 17.22], [5.781, 2.392, 14.839], [0.483, 2.597, 9.903], [2.357, 2.89, 5.629], [8.041, 9.498, 9.985], [8.013, 5.562, 11.043], [6.804, 4.389, 6.341], [0.186, 3.965, 10.739], [1.598, 4.3, 7.638], [5.176, 5.0, 13.999], [5.981, 8.136, 6.379], [6.902, 0.886, 11.654], [1.528, 5.65, 5.428], [5.934, 2.188, 11.798], [9.491, 1.085, 6.548], [6.124, 3.881, 9.391], [8.904, 10.156, 6.097], [3.611, 9.394, 7.875], [0.962, 7.053, 6.109], [2.08, 7.936, 13.417], [10.436, 8.397, 9.631], [8.47, 6.812, 10.117], [1.142, 0.149, 10.037], [6.639, 5.09, 10.328], [6.773, 9.923, 10.936], [3.742, 7.767, 10.983], [8.875, 8.168, 7.822], [4.966, 9.235, 8.766], [0.256, 5.11, 8.142], [7.581, 4.185, 15.016], [0.461, 8.115, 13.35], [3.306, 9.262, 6.275], [0.956, 9.138, 10.564], [5.498, 10.241, 9.908], [8.444, 2.309, 6.328], [2.602, 6.492, 24.462], [2.76, -0.053, 20.81], [2.598, 1.243, 24.465], [0.553, 9.354, 19.383], [6.1, 8.932, 24.52], [4.111, 1.819, 18.27], [4.347, 1.282, 22.51], [3.171, 3.911, 16.801], [9.6, 5.121, 22.99], [4.35, 2.536, 24.094], [0.851, 7.784, 24.092], [4.358, 6.134, 20.393], [7.849, 7.785, 24.092], [6.035, 3.751, 17.166], [0.947, 3.932, 20.454], [9.539, 0.013, 20.911], [7.849, 1.285, 22.51], [0.85, 2.534, 24.093], [0.908, 0.746, 20.311], [2.6, 8.933, 24.524], [8.079, 3.936, 19.28], [0.851, 4.006, 22.704], [0.846, 1.284, 22.508], [2.6, 3.684, 24.522], [9.598, 6.489, 24.462], [7.847, 6.535, 22.507], [2.383, 0.064, 13.136], [8.781, 9.663, 19.039], [6.098, 6.492, 24.462], [9.6, 3.68, 24.515], [9.039, 7.61, 19.739], [2.602, 10.371, 22.995], [7.992, 2.218, 20.473], [6.1, 1.243, 24.465], [6.1, 5.121, 22.991], [7.748, 0.878, 19.202], [10.118, 2.44, 20.362], [7.974, 5.857, 20.113], [2.707, 0.763, 16.83], [7.849, 9.258, 22.704], [6.1, 10.372, 22.994], [9.6, 8.929, 24.516], [6.1, 3.683, 24.519], [8.066, 4.153, 17.183], [4.348, 6.533, 22.505], [4.266, 7.956, 14.668], [5.404, 0.029, 20.564], [2.502, 5.229, 20.938], [3.493, 9.657, 17.896], [4.35, 4.006, 22.705], [4.349, 7.783, 24.092], [9.726, 5.211, 20.925], [4.301, 4.478, 19.153], [7.85, 2.536, 24.093], [6.543, 7.442, 17.167], [3.061, 7.92, 16.489], [4.35, 9.256, 22.706], [1.545, 7.201, 17.638], [4.363, 1.779, 20.485], [4.207, 9.188, 19.721], [9.601, 10.371, 22.992], [0.854, 9.257, 22.706], [2.6, 5.121, 22.992], [7.849, 4.008, 22.703], [7.585, 6.002, 18.034], [9.46, 2.672, 17.186], [5.497, 7.679, 19.801], [2.555, 9.672, 15.553], [4.205, 8.825, 12.166], [9.6, 1.239, 24.465], [0.849, 6.532, 22.508], [4.547, 1.925, 12.639], [0.303, 0.635, 13.822], [4.614, 7.131, 17.36], [4.459, 3.515, 17.778], [3.472, 9.364, 13.701], [1.081, 4.185, 12.042], [9.56, 5.18, 16.146], [2.946, 7.697, 20.235], [1.142, 5.108, 16.72], [0.811, 1.272, 15.894], [3.365, 1.739, 15.234], [3.805, 6.353, 11.752], [2.334, 2.465, 20.463], [10.328, 9.108, 14.451], [9.526, 4.537, 13.825], [7.235, 9.002, 17.974], [1.05, 4.306, 14.603], [6.032, 2.673, 20.722], [6.027, 7.206, 13.449], [9.736, 2.299, 13.543], [6.993, 7.382, 15.252], [6.18, 5.394, 20.919], [2.451, 5.546, 13.39], [0.736, 4.981, 18.813], [4.862, 10.39, 14.219], [0.806, 7.316, 19.829]]}, "run_times": ["melt and quench of 2 cells with the learned potential PET-MAD, 64 runs (169 atoms): 2,076 to 7,426 s each on 4 vCPUs (AMD EPYC, Intel Xeon).", "r²SCAN relaxation, 126 runs (169 atoms): 527 to 4,284 s each on 16 vCPUs (AMD EPYC, Intel Xeon).", "HSE06 single point, 4 runs (169 atoms): 1,064 to 1,341 s each on 16 vCPUs (AMD EPYC, Intel Xeon).", "r²SCAN relaxation, with no result as it passed its time limit: 21,604 s on 16 vCPUs (Intel Xeon)."]}